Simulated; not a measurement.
{"formula": "La5Fe2Ag", "space_group": "I4/mcm", "property": "orbital make-up of the electronic states", "method": {"name": "r²SCAN, with Löwdin's projections of the states", "program": "our DFT code", "known_error": "In our tests on 61 crystals, our DFT code and VASP agreed within 0.05 eV on a centre and 1 point on a share nine times in ten, but another choice of orbitals often changes a share by 10 to 60% of itself, and typically moves a centre by 0.1 eV, or by 0.3 for an early metal's d and 0.7 for a metal's p."}, "notes": ["Our DFT code projects the states on free atoms' orbitals, made orthogonal by Löwdin's method, and our own script averages over energy, so counts and shares are approximate.", "A shell's centre is the mean energy of the middle 80% of its filled states, over all its element's atoms, and its marks are the means around their 10% and 90% points. Its count includes its share of the bonds, so a formally empty shell has one too.", "Energies are from the Fermi level, and states are counted down to −12 eV, or −17 for La 5d. A shell may have gaps between its marks, so its centre is a mean and needn't be a level. Weight in a distant band can pull a mark far out, and the centre too.", "Densities of states are of both spins, and are converged to about 5%, except beside narrow peaks and in dips. Those at the Fermi level are averaged over about 0.1 eV, so beside a steep edge they take in its tail.", "The rest of the states lies in shells that aren't named, such as most elements' outer s, or in no orbital, as between the atoms. Most metals' empty p shells aren't projected on, so their neighbours' counts and shares take in part of that weight.", "The d shell of La is wide enough to take in part of the neighbours' states, so its weight in the filled states and at the Fermi level can be too high.", "The f shell of La is empty in the free atom, so its count is mixed in from other states, and its weight in the filled states and at the Fermi level depends much on the projection.", "The remaining notes are on the crystal's structure and ground state.", "r²SCAN puts the magnetic metals Cr, Fe and Co too low in energy beside many of their compounds, so one that has been made can seem unstable, most of all where that element is among its competing phases.", "r²SCAN can give a metal moments that are too large, or that the real one lacks, and can choose the wrong order."], "caution": "The crystal's structure or ground state is in some doubt; see the notes after the results.", "values": {"filled_shells": {"La 5d": {"electrons_per_atom": 2.4, "centre_eV": -1.34, "lower_mark_eV": -3.4, "upper_mark_eV": -0.2}, "La 4f": {"electrons_per_atom": 0.1, "centre_eV": -0.98, "lower_mark_eV": -3.1, "upper_mark_eV": -0.1}, "Fe 3d": {"electrons_per_atom": 6.7, "centre_eV": -2.35, "lower_mark_eV": -3.5, "upper_mark_eV": -0.6}, "Ag 4d": {"electrons_per_atom": 9.7, "centre_eV": -5.02, "lower_mark_eV": -5.1, "upper_mark_eV": -5.0}}, "states_at_the_fermi_level_per_eV_per_atom": 1.01, "mean_states_per_eV_per_atom_in_ranges_from_the_fermi_level": {"−1.5 to 0 eV": 1.15, "−0.3 to 0 eV": 1.06, "0 to 0.3 eV": 1.06, "0 to 1.5 eV": 1.49}, "shares_at_the_fermi_level_percent": {"La 5d": 62, "Fe 3d": 16, "La 4f": 7, "Ag 4d": 1, "the rest": 15}, "states_at_the_fermi_level_per_eV_per_atom_of_its_element": {"La 5d": 1.0, "La 4f": 0.11, "Fe 3d": 0.66, "Ag 4d": 0.04}}, "structure": {"cell": {"a": 8.072, "c": 14.127}, "sites": [["La", "4c", 0, 0, 0], ["La", "16l", 0.1701, 0.6701, 0.1374], ["Fe", "8h", 0.3925, 0.8925, 0], ["Ag", "4a", 0, 0, 0.25]], "relaxed_in": "r²SCAN", "starting_structure": "a guess, made by putting other elements into a known structure and scaling its cell"}, "ground_state": {"method": "r²SCAN", "program": "our DFT code", "energy_above_hull_meV_per_atom": 123, "magnetic_order": "antiferromagnetic"}, "notes_on_the_results": {"notes": ["Within 1.5 eV of the Fermi level the density of states, per eV and atom and averaged over about 0.1 eV, is highest (2.10) at +1.20 eV. Within 1.5 eV of the Fermi level it is lowest (0.71) at the lower end of that range.", "The remaining notes are on the crystal's structure and ground state.", "In its magnetic order, a distortion shifts atoms by up to 0.01 Å, which is averaged out in the structure that is given."]}, "run_times": {"this_property": ["Our DFT code, r²SCAN single point with density of states (32 atoms, 48 k-points, 384-point k-mesh for the density of states, spin-polarised): 4.2 min on 16 vCPUs (AMD EPYC)."]}}